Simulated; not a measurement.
{"formula": "Ag5(BF4)F4", "space_group": "I-4", "property": "electronic permittivity and Born charges", "method": {"name": "HSE06 perturbation theory, with the ions held, on the structure from r²SCAN", "program": "dft", "known_error": "In our tests of HSE06 on 19 crystals without moments, the electronic permittivity was typically 2% from the measured one, and at worst 35% too low."}, "notes": ["The indices and the reflectance, at normal incidence, hold well below the gap and above the vibrations, and the polarisability is by Clausius and Mossotti's relation. A single permittivity is a mean over directions, and the single index and the reflectance follow from the mean electronic permittivity. The principal indices are listed lowest first, and the birefringence is their spread.", "Tensors have x along a and y in the plane of a and b, and a Born tensor is that of the atom at its site's listed position, with a row for each direction of the field. An element's sites are numbered in the structure's order.", "The structure's stability wasn't tested in HSE06.", "The remaining notes are on the crystal's structure and ground state.", "r²SCAN puts Cu's and Ag's filled d levels too high, so such a compound's gap is typically 1 to 2 eV too narrow, and can close."], "caution": "Some of these results are doubtful; see the notes after them.", "values": {"electronic_permittivity": 2.68, "refractive_index": 1.64, "principal_refractive_indices": [1.628, 1.641, 1.641], "birefringence": 0.013, "reflectance_below_the_gap": 0.058, "electronic_polarisability_Å3_per_formula_unit": 17.6, "electronic_permittivity_tensor": [[2.69, 0, 0], [0, 2.69, 0], [0, 0, 2.65]], "born_charges_e": [{"site": "Ag1", "mean": 1.32, "tensor": [[1.48, -0.07, 0], [0.07, 1.48, 0], [0, 0, 0.99]]}, {"site": "Ag2", "mean": 1.34, "tensor": [[1.32, -0.24, -0.09], [-0.27, 1.2, -0.05], [-0.04, -0.05, 1.5]]}, {"site": "B", "mean": 2.47, "tensor": [[2.41, 0.1, 0], [-0.1, 2.41, 0], [0, 0, 2.61]]}, {"site": "F1", "mean": -0.99, "tensor": [[-0.76, -0.16, 0.01], [-0.09, -1.13, -0.38], [0, -0.44, -1.06]]}, {"site": "F2", "mean": -1.3, "tensor": [[-1.2, -0.04, -0.07], [-0.06, -1.37, 0.28], [-0.03, 0.28, -1.33]]}]}, "structure": {"cell": {"a": 6.913, "c": 8.587}, "sites": [["Ag", "2a", 0, 0, 0], ["Ag", "8g", 0.1287, 0.2877, 0.608], ["B", "2c", 0, 0.5, 0.25], ["F", "8g", 0.0031, 0.6673, 0.3414], ["F", "8g", 0.1268, 0.2832, 0.8854]], "relaxed_in": "r²SCAN", "starting_structure": "a calculated one from the Alexandria database"}, "ground_state": {"method": "r²SCAN", "program": "dft", "energy_above_hull_meV_per_atom": 88, "magnetic_order": "none"}, "notes_on_the_results": {"notes": ["Where the gap without exact exchange is narrow or closed, as it is here, HSE06's electronic permittivity can be far off.", "The remaining notes are on the crystal's structure and ground state.", "In a separate calculation of its elastic constants at 0 K, a strain lowered the structure's energy, so it came out mechanically unstable. These values are for it undistorted."]}, "run_times": {"this_property": ["HSE06 single point (14 atoms, 4×4×4 k-mesh): 34 s on 16 vCPUs (Intel Xeon).", "HSE06 DFPT permittivity and Born charges with their ground state (14 atoms, 4×4×4 k-mesh, further k-points of its own for the field's response): 92 s on 32 vCPUs (Intel Xeon).", "Together these used 58 vCPU-minutes."]}}